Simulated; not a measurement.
{"formula": "HfAuAl2", "space_group": "P4/mmm", "property": "optical response and colour of a metal", "method": {"name": "r²SCAN", "program": "dft", "known_error": "In our tests on 21 metals, its reflectance near 633 nm missed the measured one by 4 percentage points in the median, but by 19 to 28 in copper, TiN and AuAl₂, and in an earlier test by 38 in VN."}, "notes": ["The spectrum is that of independent particles, without local fields or spin–orbit coupling. The free electrons' damping isn't calculated, but taken as 0.1 eV. The transitions between bands are smeared by 0.1 eV, and their lifetimes, which would smooth peaks and dips, are left out.", "A reflectance is a flat surface's at normal incidence, and the colour is that of its mirror reflection in daylight. They and ε are means over polarisations. The film is free-standing and has that mean ε, and the sunlight is AM1.5G. The sphere is far smaller than the wavelength, and a value for a range is a mean over photon energy.", "r²SCAN puts the filled d bands of Au too high, so any transitions from them begin too low, in a true metal by some tenths of an eV.", "The lowest plasmon is taken as the first energy at which ε₁ rises through zero with an ε₂ under 2, or under 5 if that zero is sharp. The strongest peak of energy loss can lie far higher. Over 8 eV ε₁ often grazes zero, so the plasmon can be many eV wide, and another zero could have counted. Its energy hasn't been tested against measurement."], "values": {"unscreened_plasma_energy_of_free_electrons_eV": 5.52, "least_unscreened_plasma_energy_over_polarisations_eV": 5.34, "polarisation_of_plasmon_and_onset": "none, as they are those of the mean ε", "lowest_plasmon_eV": 16.72, "interband_onset_eV": null, "reflectance_percent": {"450 nm": 48, "550 nm": 50, "633 nm": 51, "650 nm": 52}, "permittivity_at_633_nm": {"ε1": 1.2, "ε2": 19}, "interband_ε2": {"0.5 eV": 21, "0.75 eV": 18, "1 eV": 17, "1.25 eV": 18, "1.5 eV": 19, "2 eV": 18, "3 eV": 16, "5 eV": 11}, "colour_CIELAB": {"L*": 76, "a*": 0, "b*": 1, "C*": 1}, "sunlight_absorbed_by_an_opaque_piece_percent": 44, "daylight_through_a_10_nm_film_percent": 26, "width_of_hyperbolic_range_eV": 0.0, "absorption_of_a_small_sphere_in_water_um2_per_um3": {"400 to 700 nm": 14, "700 to 1350 nm": 6.9}, "mean_interband_ε2_from_800_to_2500_nm": 18}, "structure": {"cell": {"a": 4.145, "c": 3.968}, "sites": [["Hf", "1a", 0, 0, 0], ["Au", "1c", 0.5, 0.5, 0], ["Al", "2e", 0, 0.5, 0.5]], "relaxed_in": "r²SCAN", "starting_structure": "a calculated one from the Alexandria database"}, "ground_state": {"method": "r²SCAN", "program": "dft", "energy_above_hull_meV_per_atom": 48, "magnetic_order": "none"}, "notes_on_the_results": {"notes": ["The free electrons' plasma energy is 5.52 eV (5.3 across c and 5.9 along c). The mean ε₁ first rises through zero at 1.29 eV, but with an ε₂ of 20 that is too damped to count as a plasmon. The lowest zero that is sharp, or has little loss, is the plasmon at 16.72 eV.", "Up to 8 eV, the mean ε₂ of the transitions between bands has a local peak of 19 at 1.7 eV. It is already over 1 at 0.3 eV, the lowest energy that is looked at, so no onset is given. A clear window, in which it stays under 1 just above the plasmon, is looked for only where the plasmon lies under 5 eV.", "At 633 nm, by axis, ε is 1.1 + 22i across c and 1.2 + 12i along c. Depending on the polarisation, it reflects 54% across c and 44% along c, a contrast of 11 points by the unrounded values.", "The absorption of a small sphere of it in water has no strong, clear peak between 0.5 and 5 eV, but rises to 47 μm² per μm³ by 5 eV. The sphere's plasmon needs ε₁ near −3.5 and a small ε₂.", "From 2.81 eV to 4.68 eV, ε₁ is negative for one polarisation and positive for another, and that is the widest of several such stretches. But to count as hyperbolic it has to be larger in size than ε₂ in both, and no such range is 0.05 eV wide. Within that stretch it comes nearest at 3.03 eV, where ε is −2.7 + 15i across c and 2.5 + 15i along c."]}, "run_times": {"this_property": ["r²SCAN single point with independent-particle optics (4 atoms, 864 k-points, 53 bands, k·p interpolation between the k-points): 37 s on 4 vCPUs (AMD EPYC)."]}}